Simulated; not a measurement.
{"formula": "C2H5O3Re", "space_group": "P2_1/c", "property": "band gap under pressure", "method": {"name": "r²SCAN+rVV10, from cells of slightly less and more volume with the shape and atoms relaxed, at 0 K", "program": "dft", "known_error": "In our tests of r²SCAN on nine mostly stiff crystals without moments, the gap's dE/d ln V was on average 1.0 eV from the measured one and its dE/dP 7 meV per GPa, though a soft crystal's error per GPa can be many times that."}, "notes": ["Its molecules, chains or layers are only weakly bound to one another, so the modulus, and any slope per GPa, is rough.", "The slopes leave out spin–orbit coupling, which can change them.", "The remaining notes are on the crystal's structure and ground state.", "In a crystal of molecules, the gap in r²SCAN+rVV10 was typically 35 to 45% narrower than by G₀W₀ in our tests."], "structure": {"cell": {"a": 6.302, "b": 4.914, "c": 15.461, "beta": 106.46}, "sites": [["Re", "4e", 0.1876, 0.1959, 0.1869], ["H", "4e", 0.091, 0.239, 0.477], ["H", "4e", 0.273, -0.0204, 0.0046], ["H", "4e", 0.3527, 0.221, 0.4594], ["H", "4e", 0.3612, 0.5391, 0.1015], ["H", "4e", 0.4664, 0.7515, 0.8697], ["C", "4e", 0.2636, 0.2013, 0.0053], ["C", "4e", 0.3629, 0.1836, 0.5998], ["O", "4e", 0.0723, 0.6764, 0.8566], ["O", "4e", 0.1902, 0.6508, 0.6824], ["O", "4e", 0.3204, 0.1798, 0.791]], "relaxed_in": "r²SCAN+rVV10", "starting_structure": "a measured one from the Crystallography Open Database"}, "values": {"gap_slope_with_pressure_meV_per_GPa": -81.2, "gap_slope_with_log_volume_eV": 1.08, "least_direct_gap_slope_with_log_volume_eV": 1.5, "hydrostatic_bulk_modulus_GPa": 13.3}, "ground_state": {"method": "r²SCAN+rVV10", "program": "dft", "energy_above_hull_meV_per_atom": 213, "band_gap_eV": 4.02, "band_gap_with_spin_orbit_eV": 3.97, "magnetic_order": "none"}, "notes_on_the_results": {"notes": ["With 2% less and more volume (steps of 0.02 in ln V), and the shape and atoms relaxed, the pressure changes by +0.29 and −0.25 GPa, which is a bulk modulus of 13.3 GPa. Each 1% of volume changes a by 0.32%, b by 0.49% and c by 0.25%, and the angles too.", "The r²SCAN+rVV10 gap changes by −21 meV when squeezed and by +22 meV when stretched, so dE/d ln V is 1.08 eV and dE/dP is −81.2 meV per GPa.", "The least direct gap changes by −30 meV when squeezed and by +30 meV when stretched, so its dE/d ln V is 1.50 eV and its dE/dP is −112.4 meV per GPa.", "The remaining notes are on the crystal's structure and ground state.", "Its volume ends 6% smaller than in the measured structure from which it began. The calculation leaves out thermal and zero-point expansion."]}, "run_times": {"this_property": ["r²SCAN+rVV10 relaxation in a fixed cell, 9 runs (44 atoms, 80 k-points): from 15 s (1 step) to 66 s (7 steps) on 16 vCPUs (Intel Xeon), summing to 5.7 min.", "r²SCAN+rVV10 single point with band energies, 3 runs (44 atoms, 24 k-points, bands at 55 k-points): 17 to 22 s each on 16 vCPUs (Intel Xeon), summing to 57 s.", "Together these used 1.8 vCPU-hours."]}}